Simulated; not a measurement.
{"material": "amorphous Ta₅₂Mo₃₈Ni₁₀", "nominal_atomic_percent": {"Mo": 38.0, "Ni": 10.0, "Ta": 52.0}, "how_its_cells_were_made": "The learned potential PET-MAD-S 1.6 cooled 6 melts of about 100 atoms (starting temperature 2500 to 2700 K) at 20 to 59 K/ps, with its pressure corrected to DFT's, to 45% of their starting temperature, and then to 300 K in a few ps. VASP, in r²SCAN at one k-point, without spin, then relaxed each glass's atoms and volume at 0 K. So fast a quench leaves more disorder than a real glass has, and the composition may really crystallise or unmix.", "cell": "Number 4 of 6. One cell's values scatter about the glass's.", "atoms_in_the_cell": {"Mo": 38, "Ni": 10, "Ta": 52}, "structure": {"method": "A learned potential's quench, relaxed in r²SCAN by VASP.", "cubic_cell_side_angstrom": 11.885, "positions_angstrom": {"Mo": [[7.79, 10.92, 11.16], [8.99, 10.12, 8.77], [1.47, 1.88, 4.63], [5.16, 9.96, 3.07], [10.34, 7.05, 0.93], [1.02, 8.66, 6.45], [2.4, 4.11, 5.76], [10.84, 5.59, 2.89], [10.07, 10.15, 4.33], [8.22, 3.99, 9.59], [10.26, 2.67, 9.79], [0.23, 4.62, 0.51], [3.23, 0.4, 9.1], [9.7, 8.72, 10.82], [7.52, 9.95, 3.91], [1.25, 6.43, 4.48], [8.72, 5.57, 5.04], [3.26, 6.91, 6.42], [11.4, 2.68, 2.59], [7.0, 11.55, 1.62], [2.46, 2.85, 8.04], [6.7, 2.4, 2.05], [5.98, 6.68, 0.5], [8.2, 6.35, 11.22], [4.86, 4.22, 6.65], [6.54, 1.78, 6.54], [0.38, 7.1, 10.8], [4.18, 5.8, 4.35], [0.03, 9.51, 0.44], [5.04, 4.87, 2.21], [10.94, 1.02, 5.2], [10.55, 0.41, 8.07], [2.66, 5.37, 0.54], [1.28, 7.11, 1.71], [8.34, 7.0, 8.51], [10.8, 10.13, 6.74], [3.9, 9.94, 9.76], [1.92, 4.44, 2.95]], "Ni": [[4.49, 4.63, 10.98], [6.85, 9.33, 7.42], [4.3, 2.96, 0.99], [7.74, 1.88, 11.31], [5.28, 8.63, 5.51], [5.63, 10.94, 5.86], [11.81, 2.0, 0.06], [10.32, 5.61, 10.22], [9.12, 7.77, 3.33], [7.39, 4.31, 7.28]], "Ta": [[4.95, 7.97, 8.13], [2.91, 2.69, 10.86], [10.63, 11.58, 10.93], [3.97, 7.62, 1.91], [6.15, 0.76, 4.11], [3.35, 11.74, 4.29], [8.1, 1.06, 9.02], [7.98, 5.57, 2.14], [4.1, 2.76, 3.86], [4.14, 7.21, 10.67], [6.79, 8.63, 10.11], [10.93, 7.72, 8.47], [6.6, 4.05, 4.53], [7.49, 8.6, 1.21], [2.09, 11.72, 11.63], [2.95, 8.6, 4.32], [0.84, 10.74, 4.65], [4.34, 0.58, 1.74], [3.31, 10.08, 7.04], [2.38, 10.23, 2.13], [9.07, 2.56, 6.43], [6.18, 5.7, 9.33], [3.44, 5.17, 8.7], [0.7, 1.32, 9.65], [11.73, 11.82, 2.08], [4.91, 9.97, 0.3], [11.8, 2.79, 7.32], [2.3, 8.79, 11.57], [0.7, 4.34, 9.75], [9.06, 3.23, 3.45], [0.81, 5.68, 7.25], [10.82, 7.17, 5.52], [9.42, 1.21, 0.98], [8.92, 0.53, 3.6], [11.74, 8.63, 3.1], [6.37, 6.42, 6.33], [6.44, 7.23, 3.67], [6.63, 3.96, 11.77], [0.6, 10.15, 9.32], [11.45, 4.17, 5.01], [8.31, 11.49, 6.38], [9.58, 10.15, 1.59], [5.84, 11.41, 8.42], [8.43, 8.37, 6.02], [9.54, 4.02, 0.47], [1.93, 2.08, 1.71], [5.33, 0.81, 11.02], [4.05, 1.24, 6.55], [10.01, 5.0, 7.64], [1.31, 0.22, 7.02], [2.1, 7.74, 8.8], [5.38, 2.68, 8.93]]}}, "density": {"method": "The volume that VASP's r²SCAN gave after the learned potential's quench.", "known_error": "Against 31 measured amorphous metals it was 3% high on average, and its root-mean-square error in a change was 9%.", "g_per_cm3": 13.5}, "resistivity": {"method": "Calculated by the Kubo–Greenwood formula, in r²SCAN without spin, by our plane-wave PAW DFT code, at 500 eV on a shifted 3×3×3 mesh. The formula's delta function is broadened to a half-width of 0.1 eV at 1/e of its height. The conductivity is averaged over the axes. The structure is VASP's relaxed one, with no thermal motion, so the temperature enters only by the Fermi function. Spin–orbit coupling, localisation beyond the cell, and a real sample's impurities, voids and surfaces are left out.", "known_error": "It narrowly missed our bar on 93 measured amorphous metals with under 40% of Mn, Fe and Co. It was about 10% low on average, and the root-mean-square error of the logarithm was 26% (32% among films), against 53% for one constant. By a split made afterwards, the 71 that are based on transition metals give 21% against 28%, with 83% of clearly different pairs in the right order, where our bar is 85%. All ten that measure over 300 µΩ cm came out at 0.4 to 0.7 of that. Only one of the 93 held nitrogen, and none was a boride or phosphide of an early transition metal.", "cautions": ["Some of these results are doubtful; see the notes after them."], "at_300_k_microohm_cm": 134.0, "at_other_broadenings_microohm_cm": {"0.05 eV": 137.0, "0.2 eV": 130.0, "0.4 eV": 127.0}, "notes_on_the_results": {"cautions": ["In this cell, Bragg reflections are stronger than in most of our glasses, and such partial order can lower the resistivity.", "Among the checked alloys that were calculated at 100 to 200 µΩ cm, one constant did as well as this method (22%), so a small difference from another such alloy may not be real."]}}, "density_of_states": {"method": "Our sums over the same levels, in r²SCAN without spin, by our plane-wave PAW DFT code, each broadened by exp(−x²/s²) with s = 0.15 eV, and counting both spins.", "known_error": "It wasn't checked against measurements. A measured Sommerfeld coefficient is larger than the bare one, by the electrons' coupling to vibrations and spins.", "at_the_fermi_level_per_ev_and_atom": 0.84}, "run_times": ["r²SCAN ground state and Kubo–Greenwood sums in our DFT code (100 atoms): 375 s on 16 vCPUs (AMD EPYC)."]}